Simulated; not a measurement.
{"formula": "Ca2RuF8", "space_group": "C2/m", "property": "electric field gradients and quadrupole couplings", "method": {"name": "r²SCAN", "program": "dft", "known_error": "In our tests on 74 crystals, none a known magnet or with a U, 83 quadrupole couplings lay typically 10% from the measured ones, but small ones can be far off, and in four salts with nearly degenerate d orbitals Fe's Mössbauer splittings were mostly 1.6 to 3 times too large."}, "notes": ["The gradients are for atoms at rest. Vzz is the tensor's principal value of largest size. A coupling is the size of eQVzz/h, for the isotope's tabulated quadrupole moment Q (Stone, IAEA, INDC(NDS)-0833, 2021). A site's number counts its element's sites in the structure's order.", "The gradients are those of the magnetic state, whose order, uneven filling of the orbitals or slight distortion can give a site a gradient or an asymmetry that the structure's symmetry forbids. Where it makes a site's atoms differ, the largest is given. An NQR line leaves out the hyperfine field of that order, which would split it.", "The remaining notes are on the crystal's structure and ground state.", "r²SCAN can choose the wrong magnetic order, or give one to a crystal that really has none."], "caution": "The crystal's structure or ground state is in some doubt; see the notes after the results.", "values": {"sites": {"Ca": {"Vzz_1e21_V_per_m2": 1.84, "asymmetry": 0.36, "Vzz_axis": "along b (towards a neighbouring F)", "isotope": "43Ca", "quadrupole_coupling_size_MHz": 1.82, "highest_NQR_line_MHz": 0.384}, "Ru": {"Vzz_1e21_V_per_m2": 15.6, "asymmetry": 0.06, "isotope": "101Ru", "quadrupole_coupling_size_MHz": 173, "highest_NQR_line_MHz": 51.9}, "F1": {"Vzz_1e21_V_per_m2": 12.8, "asymmetry": 0.09}, "F2": {"Vzz_1e21_V_per_m2": 2.03, "asymmetry": 0.53}, "F3": {"Vzz_1e21_V_per_m2": 13.8, "asymmetry": 0.15}}}, "structure": {"cell": {"a": 9.609, "b": 7.253, "c": 4.519, "beta": 109.64}, "sites": [["Ca", "4i", 0.3435, 0, 0.6399], ["Ru", "2a", 0, 0, 0], ["F", "4i", 0.1213, 0, 0.7551], ["F", "4i", 0.4095, 0, 0.1909], ["F", "8j", 0.1356, 0.182, 0.2662]], "relaxed_in": "r²SCAN", "starting_structure": "a guess, made by putting other elements into another crystal's structure, and relaxing or resizing it with learned potentials"}, "ground_state": {"method": "r²SCAN", "program": "dft", "energy_above_hull_meV_per_atom": 0, "magnetic_order": "antiferromagnetic"}, "notes_on_the_results": {"notes": ["The remaining notes are on the crystal's structure and ground state.", "Without a U, the gap in r²SCAN of a compound with moments on an open d shell can be several times too narrow.", "The ground state leaves out spin–orbit coupling, which is strong on Ru, and can change or remove the moments, and with them the order and any gap."]}, "run_times": {"this_property": ["r²SCAN single point with electric field gradients (22 atoms, 128 k-points, spin-polarised): 19 s on 16 vCPUs (AMD EPYC)."]}}